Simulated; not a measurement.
{"formula": "Zr2AlC", "space_group": "R-3m", "property": "orbital make-up of the electronic states", "method": {"name": "r²SCAN, with Löwdin's projections of the states", "program": "our DFT code", "known_error": "In our tests on 61 crystals, our DFT code and VASP agreed within 0.05 eV on a centre and 1 point on a share nine times in ten, but another choice of orbitals often changes a share by 10 to 60% of itself, and typically moves a centre by 0.1 eV, or by 0.3 for an early metal's d and 0.7 for a metal's p."}, "notes": ["Our DFT code projects the states on free atoms' orbitals, made orthogonal by Löwdin's method, and our own script averages over energy, so counts and shares are approximate.", "A shell's centre is the mean energy of the middle 80% of its filled states, over all its element's atoms, and its marks are the means around their 10% and 90% points. Its count includes its share of the bonds, so a formally empty shell has one too.", "Energies are from the Fermi level, and states are counted down to −17 eV. A shell may have gaps between its marks, so its centre is a mean and needn't be a level. Weight in a distant band can pull a mark far out, and the centre too.", "Densities of states are of both spins, and are converged to about 5%, except beside narrow peaks and in dips. Those at the Fermi level are averaged over about 0.1 eV, so beside a steep edge they take in its tail.", "The rest of the states lies in shells that aren't named, such as most elements' outer s, or in no orbital, as between the atoms. Most metals' empty p shells aren't projected on, so their neighbours' counts and shares take in part of that weight."], "caution": "The crystal's structure or ground state is in some doubt; see the notes after the results.", "values": {"filled_shells": {"Zr 4d": {"electrons_per_atom": 2.9, "centre_eV": -2.46, "lower_mark_eV": null, "upper_mark_eV": -0.6}, "Al 3p": {"electrons_per_atom": 2.3, "centre_eV": -2.1, "lower_mark_eV": -5.6, "upper_mark_eV": -0.5}, "C 2p": {"electrons_per_atom": 3.2, "centre_eV": -3.18, "lower_mark_eV": -4.4, "upper_mark_eV": -2.2}}, "states_at_the_fermi_level_per_eV_per_atom": 0.3, "mean_states_per_eV_per_atom_in_ranges_from_the_fermi_level": {"−1.5 to 0 eV": 0.62, "−0.3 to 0 eV": 0.35, "0 to 0.3 eV": 0.26, "0 to 1.5 eV": 0.41}, "shares_at_the_fermi_level_percent": {"Zr 4d": 67, "Al 3p": 21, "C 2p": 5, "the rest": 7}, "states_at_the_fermi_level_per_eV_per_atom_of_its_element": {"Zr 4d": 0.4, "Al 3p": 0.25, "C 2p": 0.062}}, "structure": {"cell": {"a": 3.316, "c": 21.796}, "sites": [["Zr", "6c", 0, 0, 0.2249], ["Al", "3a", 0, 0, 0], ["C", "3b", 0, 0, 0.5]], "relaxed_in": "r²SCAN", "starting_structure": "a calculated one from the Alexandria database"}, "ground_state": {"method": "r²SCAN", "program": "our DFT code", "energy_above_hull_meV_per_atom": 74, "magnetic_order": "none"}, "notes_on_the_results": {"notes": ["Part of Zr 4d lies far down, among the s bands, which pull its lower mark down to −6.8 eV, so that isn't given as a value.", "Within 1.5 eV of the Fermi level the density of states, per eV and atom and averaged over about 0.1 eV, is highest (1.27) at −1.35 eV. It stays above half of that from −1.63 to −1.12 eV, which reaches beyond those 1.5 eV. Within 1.5 eV of the Fermi level it is lowest (0.26) at +0.15 eV.", "The remaining notes are on the crystal's structure and ground state.", "Another structure of this formula, one from the Materials Project in space group P6_3/mmc, lies 26 meV per atom below the crystal."]}, "run_times": {"this_property": ["Our DFT code, r²SCAN single point with density of states (4 atoms, 12×12×12 k-mesh, 23×23×23 k-mesh for the density of states): 11 s on 16 vCPUs (AMD EPYC)."]}}